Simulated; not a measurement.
{"formula": "K2SrCdI6", "space_group": "R3", "property": "relaxed structure and formation energy", "method": {"name": "r²SCAN+rVV10", "program": "our DFT code"}, "notes": ["A learned potential took the relaxation's first steps, and DFT finished it. No distortion of lower symmetry was looked for, except any that an order of spins or orbitals brings, so the crystal may be unstable against one.", "The values with spin–orbit coupling rest on a further run, with no atom moved. All the others leave it out. In our tests on six compounds, our DFT code and VASP differed by 0.01 eV per atom on average in the coupling's effect on the formation energy.", "The hull is built from a list of measured and predicted phases of these elements, in the same method. Most of those were relaxed by a learned potential and then loosely by DFT, which in a few left the potential's cell as it was.", "A label such as K1 counts that element's sites, in the structure's order.", "The formation energy is relative to bcc K, fcc Sr (ferromagnetic in r²SCAN+rVV10, unlike the real metal; the moments lower that metal by about 8 meV per Sr atom), hcp Cd and solid I₂.", "Our list of phases has no other structure of this formula, so none was compared.", "The gap of a halide in r²SCAN+rVV10 is typically 25 to 35% too narrow, by our tests.", "With spin–orbit coupling a gap in r²SCAN+rVV10 is usually too narrow, so it needn't be nearer the real one than the gap without."], "values": {"formation_energy_eV_per_atom": -1.424, "energy_above_hull_meV_per_atom": 55, "cohesive_energy_eV_per_atom": 2.81, "band_gap_eV": 3.08, "gap_is_direct": true, "least_direct_gap_eV": 3.08, "density_g_per_cm3": 4.02, "volume_Å3_per_atom": 42.96, "magnetic_order": "none", "formation_energy_with_spin_orbit_eV_per_atom": -1.409, "band_gap_with_spin_orbit_eV": 2.82, "least_direct_gap_with_spin_orbit_eV": 2.82, "dimensions_of_bonding": 3, "is_polar": true, "nearest_neighbours_Å": {"Cd–I": 2.98, "Sr–I": 3.22, "K–I": 3.43}, "neighbours": {"K1": "6 I (3 at 3.43 and 3 at 3.65 Å)", "K2": "6 I (3 at 3.47 and 3 at 3.59 Å)", "Sr": "6 I (3 at 3.22 and 3 at 3.28 Å) [SrI₆ octahedron, angles 88 to 96°]", "Cd": "6 I (3 at 2.98 and 3 at 3.02 Å) [CdI₆ octahedron, angles 88 to 94°]", "I1": "1 Cd at 2.98 Å, 1 Sr at 3.28 Å and 2 K at 3.47 and 3.65 Å", "I2": "1 Cd at 3.02 Å, 1 Sr at 3.22 Å and 2 K at 3.43 and 3.59 Å"}, "lowest_mixture_of_other_formulas": [{"formula": "K3Cd2I7", "space_group": "Pmc2_1", "share_of_atoms": 0.6, "formation_energy_eV_per_atom": -1.202, "structure_is_by_analogy": true}, {"formula": "KSr2I5", "space_group": "P2_1/c", "share_of_atoms": 0.4, "formation_energy_eV_per_atom": -1.896, "structure_is_from": "the Materials Project"}], "energy_above_that_mixture_meV_per_atom": 55}, "structure": {"cell": {"a": 8.412, "c": 21.031}, "sites": [["K", "3a", 0, 0, 0], ["K", "3a", 0, 0, 0.4979], ["Sr", "3a", 0, 0, 0.2117], ["Cd", "3a", 0, 0, 0.7104], ["I", "9b", 0.0093, 0.4013, 0.4528], ["I", "9b", 0.0728, 0.7147, 0.291]], "relaxed_in": "r²SCAN+rVV10", "before_relaxation": {"source": "a calculated one from the Alexandria database", "space_group": "R3", "cell": {"a": 8.543, "c": 21.486}, "sites": [["K", "3a", 0, 0, 0], ["K", "3a", 0, 0, 0.4991], ["Sr", "3a", 0, 0, 0.2118], ["Cd", "3a", 0, 0, 0.7112], ["I", "9b", 0.0073, 0.4017, 0.452], ["I", "9b", 0.0749, 0.7177, 0.2911]]}}, "notes_on_the_results": {"notes": ["Through its 6 I, Sr shares corners with 6 Cd. Through its 6 I, Cd shares corners with 6 Sr. That count leaves out K.", "No moments survive from a start with parallel spins.", "The band gap is direct, at Γ. The valence bands are as high at the zone-boundary point k = (0.5, 0, 0.5), to within 0.01 eV. Here k is in the reciprocal axes of the conventional cell."], "on_the_method": {"known_error": "On compounds with a large volume per atom in our tests, it missed measured formation enthalpies by 0.06 eV per atom and volumes by 1.7% on average. Its competing phases and elements may have used any of our builds. Put on one zero, their energies agreed within 0.13 meV per atom in nine of ten, but about one magnetic run in fifty ended in another state."}}, "run_times": {"relaxation_and_ground_state": ["The learned potential PET-MAD, first guess at the structure, which DFT may not use (10 atoms): 12 s on 4 vCPUs (AMD EPYC).", "Our DFT code, r²SCAN+rVV10 single point, 2 runs (10 atoms): 11 s (16 k-points) and 29 s (3×3×3 k-mesh, spin-polarised) on 4 vCPUs (Intel Xeon).", "Our DFT code, r²SCAN+rVV10 relaxation, 2 runs (10 atoms): 11 s (3×3×3 k-mesh, 6 steps) and 12 s (98 k-points, 2 steps) on 16 vCPUs (Intel Xeon).", "Our DFT code, r²SCAN+rVV10 single point with band energies (10 atoms, 3×3×3 k-mesh, bands at 43 k-points): 15 s on 16 vCPUs (Intel Xeon).", "Our DFT code, r²SCAN+rVV10 single point with band energies (10 atoms, 3×3×3 k-mesh, bands at 25 k-points): 32 s on 4 vCPUs (Intel Xeon).", "Our DFT code, r²SCAN+rVV10+SOC single point with band energies, 2 runs (10 atoms, 16 k-points): 13 s (bands at 7 k-points) and 20 s (with a search for the band edges over many further k-points) on 16 vCPUs (Intel Xeon).", "Together these used 25 vCPU-minutes."]}}